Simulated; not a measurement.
{"formula": "MnAuSe2", "space_group": "Ibam", "property": "band gap", "method": {"name": "HSE06, without phonons or spin–orbit coupling", "program": "dft", "known_error": "In our tests HSE06 left no gap in two magnets that are measured to have one of about 1 eV or more."}, "notes": ["The calculation keeps the crystal's symmetry, so it could miss a gap that needs orbitals or charges to order, or atoms to pair.", "The remaining notes are on the crystal's structure and ground state.", "Without a U, r²SCAN+rVV10 can turn an insulating sulfide or selenide with moments into a metal, as r²SCAN did GaV₄S₈ in our tests, though most such metals had no gap in HSE06 either.", "r²SCAN+rVV10 can give a metal moments that are too large, or that the real one lacks, and can choose the wrong order."], "values": {"band_gap_eV": 0.0}, "structure": {"cell": {"a": 5.317, "b": 11.344, "c": 6.151}, "sites": [["Mn", "4a", 0, 0, 0.25], ["Au", "4d", 0.5, 0, 0], ["Se", "8j", 0.1606, 0.1473, 0]], "relaxed_in": "r²SCAN+rVV10", "starting_structure": "a calculated one from the Alexandria database"}, "ground_state": {"method": "r²SCAN+rVV10", "program": "dft", "energy_above_hull_meV_per_atom": 79, "band_gap_eV": 0.0, "band_gap_with_spin_orbit_eV": 0.0, "magnetic_order": "antiferromagnetic"}, "notes_on_the_results": {"notes": ["The valence and conduction bands overlap, by at least 0.10 eV.", "The remaining notes are on the crystal's structure and ground state.", "The crystal's relaxation began in space group C2/c with 8 atoms in the primitive cell, and ended within 0.03 Å of the higher symmetry of space group Ibam."]}, "run_times": {"this_property": ["HSE06 single point with band energies, 2 runs (16 atoms, 75 k-points, bands at 6 k-points, spin-polarised): 1.9 to 2.3 min each on 32 vCPUs (Intel Xeon).", "PBEsol+U single point, 2 runs (16 atoms, 8 k-points, spin-polarised): 27 to 30 s each on 4 vCPUs (Intel Xeon).", "PBEsol+U search for the lowest filling of the orbitals (16 atoms, 8 k-points, spin-polarised, light settings): 40 s on 4 vCPUs (Intel Xeon).", "Together these used 2.3 vCPU-hours."]}}